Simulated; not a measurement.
{"formula": "FeCo3Ga2", "space_group": "P4/mmm", "property": "magnetocrystalline anisotropy and orbital moments", "method": {"name": "r²SCAN with spin–orbit coupling, in the projected form, by second variation, summed by tetrahedra", "program": "dft", "known_error": "On 20 ferromagnetic metals in our tests, given their measured structures and orders, it had the measured easy direction for 16 and the anisotropy constant within a factor of two for 10, but another order can reverse its sign. r²SCAN has no unique form for spins that can tilt. On 60 random magnets with small cells, in the DFT code but with smearing, older PAW data and coarser k-meshes, the spin–orbit part in its multicollinear form, which we trust less, differed from the projected form's by a median of 21%, and had the other sign for 6. In the projected form, second variation came within 10% of self-consistent runs for 56 of the 58 of those that had both."}, "notes": ["Spin–orbit coupling is added to the collinear state by second variation. In r²SCAN the spin moments within atomic spheres are Fe 3.08, Co1 −0.68, Co2 1.52 μB. The magnetic atoms are taken to be those of Fe, Co1 and Co2.", "The anisotropy is for 0 K, and includes the dipolar energy. We haven't tested the orbital moments against measurements.", "The remaining notes are on the crystal's structure and ground state.", "r²SCAN puts the magnetic metals Cr, Fe and Co too low in energy beside many of their compounds, so one that has been made can seem unstable, most of all where that element is among its competing phases.", "r²SCAN can give a metal moments that are too large, or that the real one lacks, and can choose the wrong order."], "caution": "Some of these results are doubtful; see the notes after them.", "values": {"anisotropy_constant_MJ_per_m3": -0.079, "anisotropy_energy_meV_per_magnetic_atom": -0.0086, "easy_plane_at_right_angles_to": "c", "direction_is_clear_of_the_k_point_error": false, "spin_magnetisation_T": 0.86, "orbital_moments_μB": {"spins along c": {"Fe": 0.048, "Co1": 0.03, "Co2": 0.051}, "spins along a": {"Fe": 0.045, "Co1": 0.031, "Co2": 0.052}}}, "structure": {"cell": {"a": 2.873, "c": 8.456}, "sites": [["Fe", "1a", 0, 0, 0], ["Co", "1d", 0.5, 0.5, 0.5], ["Co", "2h", 0.5, 0.5, 0.1613], ["Ga", "2g", 0, 0, 0.3319]], "relaxed_in": "r²SCAN", "starting_structure": "a calculated one from the Alexandria database"}, "ground_state": {"method": "r²SCAN", "program": "dft", "energy_above_hull_meV_per_atom": 25, "magnetic_order": "ferrimagnetic"}, "notes_on_the_results": {"notes": ["In the calculated order, spins are parallel out to 2.73 Å, and opposed in all of the Co1–Co2 pairs at 2.86 Å and in none of the Co1–Co1 pairs at 2.87 Å. An element's sites are numbered as they come in the structure. The real crystal's pattern can be another.", "The spins come out lying in the plane at right angles to c. Along c they cost 0.0086 meV per magnetic atom more, so K = −0.079 MJ/m³, to within about 0.058 from the k-points and how they are summed. K is too near its error, so which direction is easier isn't settled.", "In meV per magnetic atom, the energy along a less that along c is made of +0.039 from spin–orbit coupling in second variation with smearing, +0.003 from removing the smearing and −0.050 from the dipolar fields between the atoms (without a sample's shape). Half the change in each element's spin–orbit energy is Fe +0.013, Co +0.014, Ga +0.012. That splits what two elements cause together equally between them, and would add up to the first part if second order were exact.", "Orbital moments are means over a site's atoms, projected on orthogonalised (Löwdin) atomic orbitals, in second variation, and positive where parallel to the atom's spin.", "The anisotropy field 2|K|/M would be 0.231 T, but no field, magnetic hardness or energy product is given as a value, since K's sign isn't settled.", "The dipolar part is summed over the spin density of the run without spin–orbit coupling. It leaves out each atom's field on itself, taking an atom to be all the points that lie nearest to it. With touching spheres as the atoms, it would be −0.049 meV per magnetic atom, in place of −0.050.", "In its projected form, r²SCAN sees the spin density only along the direction that is being tested, so a tilt of the spins away from that direction has no exchange field.", "The finest k-mesh has 3,888 points. The directions' energies are summed on it by tetrahedra, which have no smearing but converge more slowly with the k-mesh. The density, the spin and orbital moments and the elements' shares have a Gaussian smearing of 0.1 eV. The PAW data and the cutoff, of 561 eV, are the defaults of the DFT code.", "The remaining notes are on the crystal's structure and ground state.", "Another structure of this formula, one built by analogy with a form of TiCo₃Ga₂, in space group P-3m1, lies 18 meV per atom below the crystal."]}, "run_times": {"this_property": ["r²SCAN single point (6 atoms, 486 k-points, spin-polarised): 16 s on 4 vCPUs (Intel Xeon).", "NumPy and SciPy, dipolar sum over the spin density: 3 s on 4 vCPUs (Intel Xeon).", "r²SCAN single point with force-theorem magnetic anisotropy, continued from the converged state (6 atoms, 486 k-points, 3,888-point k-mesh for the non-self-consistent bands, spin-polarised): 1.9 min on 4 vCPUs (Intel Xeon).", "Together these used 9.0 vCPU-minutes."]}}